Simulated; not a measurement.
{"formula": "K3TaSe4", "space_group": "Pnma", "property": "Bader charges", "method": {"name": "r²SCAN+rVV10, with Bader's analysis of the density", "program": "our DFT code", "known_error": "In our tests on over 100 crystals, our DFT code's and VASP's mean charges of an element differed by 0.01 e in the median, and by about 0.3 e at most, in perchlorates, where our DFT code's match a calculation with all the electrons."}, "notes": ["A Bader charge is not an oxidation state: in a salt it's usually smaller, and in an alloy it also counts how the atoms share the space.", "Our own script averages the atoms' charges, and gives any maximum of the density on a bond between two like atoms of a non-metal or metalloid to those atoms.", "The values leave out spin–orbit coupling.", "The remaining notes are on the crystal's structure and ground state.", "The gap in r²SCAN+rVV10 is typically 20 to 30% too narrow, by our tests."], "structure": {"cell": {"a": 9.59, "b": 11.022, "c": 9.652}, "sites": [["K", "4c", 0.1293, 0.25, 0.0883], ["K", "8d", 0.0563, 0.5455, 0.2915], ["Ta", "4c", 0.2116, 0.25, 0.5156], ["Se", "4c", 0.19, 0.25, 0.762], ["Se", "4c", 0.4824, 0.25, 0.0847], ["Se", "8d", 0.1663, 0.5706, 0.9475]], "relaxed_in": "r²SCAN+rVV10", "starting_structure": "a calculated one from the Materials Cloud three-dimensional crystals database, as copied in the data set Massive Atomic Diversity"}, "values": {"mean_charges_e": {"K": 0.82, "Ta": 1.81, "Se": -1.07}, "mean_basin_volumes_Å3": {"K": 22.6, "Ta": 16.2, "Se": 42.8}}, "ground_state": {"method": "r²SCAN+rVV10", "program": "our DFT code", "energy_above_hull_meV_per_atom": 0, "magnetic_order": "none"}, "run_times": {"this_property": ["Our DFT code, r²SCAN+rVV10 single point with Bader charges (32 atoms, 36 k-points): 33 s on 16 vCPUs (AMD EPYC)."]}}